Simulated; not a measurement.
{"formula": "TiNbNi2Si4", "space_group": "P4mm", "property": "optical response and colour of a metal", "method": {"name": "r²SCAN", "program": "dft", "known_error": "In our tests on 21 metals, its reflectance near 633 nm missed the measured one by 4 percentage points in the median, but by 19 to 28 in copper, TiN and AuAl₂, and in an earlier test by 38 in VN."}, "notes": ["The spectrum is that of independent particles, without local fields or spin–orbit coupling. The free electrons' damping isn't calculated, but taken as 0.1 eV. The transitions between bands are smeared by 0.1 eV, and their lifetimes, which would smooth peaks and dips, are left out.", "A reflectance is a flat surface's at normal incidence, and the colour is that of its mirror reflection in daylight. They and ε are means over polarisations. The film is free-standing and has that mean ε, and the sunlight is AM1.5G. The sphere is far smaller than the wavelength, and a value for a range is a mean over photon energy. The dip is the lowest clear local minimum from 390 to 750 nm, and its place is only rough.", "These are the figures of the magnetic order that is given, and can change much with that order. The plasma energy and colour can be far off if the moments are false.", "The lowest plasmon is taken as the first energy at which ε₁ rises through zero with an ε₂ under 2, or under 5 if that zero is sharp. The strongest peak of energy loss can lie far higher. Over 8 eV ε₁ often grazes zero, so the plasmon can be many eV wide, and another zero could have counted. Its energy hasn't been tested against measurement."], "caution": "The crystal's structure or ground state is in some doubt; see the notes after the results.", "structure": {"cell": {"a": 3.56, "c": 8.547}, "sites": [["Ti", "1a", 0, 0, 0], ["Nb", "1b", 0.5, 0.5, 0.4639], ["Ni", "2c", 0.5, 0, 0.7381], ["Si", "1a", 0, 0, 0.5665], ["Si", "1b", 0.5, 0.5, 0.9064], ["Si", "2c", 0.5, 0, 0.2294]], "relaxed_in": "r²SCAN", "starting_structure": "a calculated one from the Open Quantum Materials Database"}, "values": {"unscreened_plasma_energy_of_free_electrons_eV": 2.9, "least_unscreened_plasma_energy_over_polarisations_eV": 2.41, "polarisation_of_plasmon_and_onset": "across c", "lowest_plasmon_eV": 19.39, "interband_onset_eV": null, "reflectance_percent": {"450 nm": 49, "550 nm": 52, "633 nm": 49, "650 nm": 49}, "permittivity_at_633_nm": {"ε1": 8.8, "ε2": 20}, "dip_in_reflectance": {"wavelength_nm": 400, "reflectance_percent": 45}, "interband_ε2": {"0.5 eV": 62, "0.75 eV": 45, "1 eV": 30, "1.25 eV": 22, "1.5 eV": 19, "2 eV": 20, "3 eV": 15, "5 eV": 13}, "colour_CIELAB": {"L*": 77, "a*": -3, "b*": 2, "C*": 3}, "sunlight_absorbed_by_an_opaque_piece_percent": 47, "daylight_through_a_10_nm_film_percent": 20, "width_of_hyperbolic_range_eV": 0.0, "absorption_of_a_small_sphere_in_water_um2_per_um3": {"400 to 700 nm": 12, "700 to 1350 nm": 5.4}, "mean_interband_ε2_from_800_to_2500_nm": 34}, "ground_state": {"method": "r²SCAN", "program": "dft", "energy_above_hull_meV_per_atom": 69, "magnetic_order": "ferromagnetic"}, "notes_on_the_results": {"notes": ["The free electrons' plasma energy is 2.90 eV (3.1 across c and 2.4 along c). The plasmon is given for light polarised across c, where the crystal conducts best. That polarisation's ε₁ first rises through zero at 1.22 eV, but with an ε₂ of 24 that is too damped to count as a plasmon. The lowest zero that is sharp, or has little loss, is the plasmon at 19.39 eV.", "For light polarised across c, the ε₂ of the transitions between bands is already over 1 at 0.3 eV, the lowest energy that is looked at, so no onset is given. A clear window, in which it stays under 1 just above the plasmon, is looked for only where the plasmon lies under 5 eV.", "The absorption of a small sphere of it in water has no strong, clear peak between 0.5 and 5 eV, but rises to 39 μm² per μm³ by 5 eV. The sphere's plasmon needs ε₁ near −3.5 and a small ε₂.", "From 0.37 eV to 1.21 eV, ε₁ is negative for one polarisation and positive for another, and that is the widest of several such stretches. But to count as hyperbolic it has to be larger in size than ε₂ in both, and no such range is 0.05 eV wide. Within that stretch it comes nearest at 0.56 eV, where ε is −18 + 66i across c and 14 + 56i along c.", "The remaining notes are on the crystal's structure and ground state.", "DFT often gives a metal weak moments that the real one lacks, so this one's may not be real."]}, "run_times": {"this_property": ["r²SCAN single point with independent-particle optics (8 atoms, 784 k-points, 196-point k-mesh for the optics, 95 bands, k·p interpolation between the k-points, spin-polarised): 1.8 min on 4 vCPUs (AMD EPYC)."]}}